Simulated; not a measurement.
{"formula": "Ag2CuTaTe4", "space_group": "P-42m", "property": "large polarons", "method": {"name": "r²SCAN+rVV10, by Fröhlich's model and Feynman's solution of it, from the band masses, the Born charges and the vibrations at Γ, with the response to a field in r²SCAN", "program": "dft", "known_error": "In our tests on six simple semiconductors and halides, the electrons' coupling lay within 20% of the value that follows from measurements in five (listed by Devreese, arXiv:cond-mat/0004497) and was half of it in CuCl (whose measured phonon we took from memory), and holes, edges of d or f bands and compounds of Pb, Bi or Po weren't tested."}, "notes": ["Spin–orbit coupling is left out. Where an edge is made of the levels of Ta or Te, other than s levels, it can change that carrier's mass severalfold, and the other values change with the mass.", "Masses are in electron masses, at the polar phonons' energy from each band edge, and α is the Fröhlich coupling. The model leaves out short-range forces, which can trap a carrier whatever its α.", "Here k is in the reciprocal vectors of the cell that is given.", "The remaining notes are on the crystal's structure and ground state.", "r²SCAN+rVV10 puts Cu's and Ag's filled d levels too high, so such a compound's gap is typically 0.6 to 1.1 eV too narrow, and can close."], "caution": "Some of these results are doubtful; see the notes after them.", "values": {"electron_frohlich_coupling": 0.251, "electron_polaron_binding_meV": 3.6, "electron_polaron_mass_m_e": 1.0, "hole_frohlich_coupling": 0.19, "hole_polaron_binding_meV": 2.8, "hole_polaron_mass_m_e": 0.57, "mean_longitudinal_polar_phonon_meV": 14}, "structure": {"cell": {"a": 6.309, "c": 5.967}, "sites": [["Ag", "2e", 0.5, 0, 0], ["Cu", "1b", 0.5, 0.5, 0.5], ["Ta", "1d", 0.5, 0.5, 0], ["Te", "4n", 0.2587, 0.2587, 0.2683]], "relaxed_in": "r²SCAN+rVV10", "starting_structure": "a calculated one, made by putting other elements into a structure from the Materials Project or the Crystallography Open Database and relaxing it with the learned potential PET-OMat"}, "ground_state": {"method": "r²SCAN+rVV10", "program": "dft", "energy_above_hull_meV_per_atom": 0, "magnetic_order": "none"}, "notes_on_the_results": {"notes": ["ε∞ is 7.41 and ε₀ is 7.86, and 1/ε∞ − 1/ε₀, as a mean over directions, is 0.00782. The longitudinal polar modes that screen most lie between 10 and 26 meV.", "Electrons, at X: the conductivity mass is 1.0, and α uses ⟨√m⟩² = 1.0. Summed over the polar modes, α is 0.25, and with a mean phonon of 14 meV the length √(ħ/2mω) is 16.1 Å. The polaron is bound by 3.6 meV, and its mass is 1.0. Another valley at a point near k = (0, 0, 0.41), 0.09 eV further from the gap, is left out.", "Holes, at A: the conductivity mass is 0.55, and α uses ⟨√m⟩² = 0.62. Summed over the polar modes, α is 0.19, and with a mean phonon of 15 meV the length √(ħ/2mω) is 20.4 Å. The polaron is bound by 2.8 meV, and its mass is 0.57. With the band's anisotropy, the coupling is taken to add to the polaron's mass as α = 0.22 would in a round band. By direction and band, the masses run from about 0.40 to 2.1 or more, so one mass stands for them only roughly.", "With so narrow a calculated gap, ε∞ and a light band's mass can be far off, and the polarons' values with them."]}, "run_times": {"this_property": ["r²SCAN+rVV10 finite-difference Γ-point phonons with their ground state (8 atoms, 54 k-points): 38 s on 16 vCPUs (AMD EPYC).", "r²SCAN DFPT permittivity and Born charges with their ground state (8 atoms, 54 k-points, further k-points of its own for the field's response): 50 s on 4 vCPUs (AMD EPYC).", "r²SCAN+rVV10 single point with band energies, 5 runs (8 atoms, 36 k-points): from 12 s (bands at 9 k-points) to 28 s (bands at 56 k-points) on 4 vCPUs (AMD EPYC), summing to 93 s.", "Together these used 20 vCPU-minutes."]}}